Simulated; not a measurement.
{"formula": "InBO3", "space_group": "R-3c", "property": "refractive index and optical absorption", "method": {"name": "r²SCAN by independent particles, moved to HSE06's gap, without excitons, local fields, phonons or spin–orbit coupling", "program": "dft", "known_error": "In our tests on 54 crystals with direct gaps over 1.2 eV, it missed the refractive index measured below the gap by 3% on average, while Abbe numbers were about a quarter too high, and absorption near the edge was often only half the measured."}, "notes": ["The remaining notes are on the crystal's structure and ground state.", "The gap in r²SCAN is typically 20 to 30% too narrow, by our tests."], "structure": {"cell": {"a": 4.841, "c": 15.513}, "sites": [["In", "6b", 0, 0, 0], ["B", "6a", 0, 0, 0.25], ["O", "18e", 0.2844, 0, 0.25]], "relaxed_in": "r²SCAN", "starting_structure": "a measured one from the Crystallography Open Database"}, "values": {"refractive_index_at_long_wavelengths": 1.79, "electronic_permittivity": 3.21, "refractive_index_at_589_nm": 1.81, "refractive_index_at_589_nm_by_polarisation": {"across c": 1.84, "along c": 1.75}, "birefringence_at_long_wavelengths": 0.079, "birefringence_at_589_nm": 0.084, "abbe_number": 55, "onset_of_direct_absorption_at_1_per_μm_eV": 5.22, "onset_above_band_gap_eV": 0.52, "onset_of_direct_absorption_at_10_per_μm_eV": 6.95, "direct_absorption_at_589_nm_per_μm": 0, "efficiency_of_an_ideal_solar_cell_0.5_μm_thick_by_direct_absorption_percent": 0.0}, "measured": ["The measured refractive index is 1.752, for light polarised along c, in the long-wavelength limit, by minimum deviation in a prism, on a single crystal (Medenbach et al., Materials Research Bulletin, 2013).", "The measured refractive index is 1.849, for light polarised in the basal plane, in the long-wavelength limit, by minimum deviation in a prism, on a single crystal (Medenbach et al., Materials Research Bulletin, 2013).", "An index that is measured with visible or near-infrared light lies above its long-wavelength limit, and the more so the nearer the light is to the gap.", "Measured: refractive index 1.8488 (in the basal plane, minimum-deviation prism).", "Measured: refractive index 1.7521 (along c, minimum-deviation prism).", "Measured: refractive index 1.7756 (at 589.3 nm, along c, minimum-deviation prism).", "Measured: refractive index 1.8782 (at 589.3 nm, in the basal plane, minimum-deviation prism).", "Measured: refractive index 1.7717 (at 643.8 nm, along c, minimum-deviation prism)."], "ground_state": {"method": "r²SCAN", "program": "dft", "energy_above_hull_meV_per_atom": 0, "magnetic_order": "none"}, "notes_on_the_results": {"notes": ["Every transition is moved up by 1.16 eV, which makes the least direct gap 5.19 eV, as in HSE06. The band gap in HSE06 is 4.70 eV, and without phonons nothing is absorbed between the two.", "The transition across r²SCAN's least direct gap, at Γ, is allowed: its Kane energy 2|p|²/m is 2.4 eV, as a mean over polarisations (3.5 across c and 0.00 along c). That is summed over the 2 transitions within about 0.03 eV of the lowest.", "Some polarisation reaches 1 per μm at 5.21 eV, and at 5.91 eV all of them do, a spread of 0.71 eV. By axis, it is first reached at 5.21 eV across c and 5.91 eV along c.", "Up to 12 eV, the mean ε₂, smoothed, has peaks of 2.9 at 8.4 eV, 3.1 at 9.3 eV, 4.2 at 10.3 eV and 3.4 at 11.7 eV.", "The onsets share the error of HSE06's gap. In our tests on crystals other than halides to which it gave 4 to 6 eV, HSE06 missed 14 measured band gaps by 0.4 eV on average, nearly always too narrow, and 28 edges of absorption by as much, either way."]}, "run_times": {"this_property": ["HSE06 single point (10 atoms, 4×4×4 k-mesh): 6 s on 16 vCPUs (AMD EPYC).", "r²SCAN single point with independent-particle optics, 2 runs (10 atoms, 196 k-points): 5 s (1 k-point for the optics, 17 empty bands) and 79 s (26 empty bands) on 4 vCPUs (AMD EPYC).", "Together these used 7.2 vCPU-minutes."]}}